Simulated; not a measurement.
{"formula": "Zr2RhAu3", "space_group": "P4mm", "property": "Mössbauer parameters", "of": {"nucleus": "197Au"}, "method": {"name": "r²SCAN", "program": "dft", "known_error": "Those of linear gold(I) were 11 to 38% too small, and those of square-planar gold(III) up to 1.9 mm/s off, most of all where the measured one is near zero."}, "notes": ["Spin–orbit coupling is left out, which can move the gradients at and beside Au. In our tests it moved some heavy elements' by next to nothing, and Bi's in Bi₂Se₃ by over half.", "The line was fitted to shifts from −1.47 to +2.45 mm/s, so one outside that range may be further off."], "values": {"sites": {"Au1": {"isomer_shift_mm_per_s": null, "quadrupole_splitting_mm_per_s": -1.76, "Vzz_1e21_V_per_m2": -16.6, "asymmetry": 0, "Vzz_axis": "along c (along its bonds to Rh and Zr)"}, "Au2": {"isomer_shift_mm_per_s": null, "quadrupole_splitting_mm_per_s": -1.07, "Vzz_1e21_V_per_m2": -10.1, "asymmetry": 0, "Vzz_axis": "along c (along its bonds to Au and Zr)"}, "Au3": {"isomer_shift_mm_per_s": null, "quadrupole_splitting_mm_per_s": -1.0, "Vzz_1e21_V_per_m2": -9.47, "asymmetry": 0, "Vzz_axis": "along c (along its bonds to Au and Zr)"}}}, "structure": {"cell": {"a": 3.535, "c": 8.709}, "sites": [["Zr", "1a", 0, 0, 0], ["Zr", "1b", 0.5, 0.5, 0.4815], ["Rh", "1a", 0, 0, 0.3306], ["Au", "1a", 0, 0, 0.658], ["Au", "1b", 0.5, 0.5, 0.1597], ["Au", "1b", 0.5, 0.5, 0.8283]], "relaxed_in": "r²SCAN", "starting_structure": "a calculated one from the Open Quantum Materials Database"}, "ground_state": {"method": "r²SCAN", "program": "dft", "energy_above_hull_meV_per_atom": 0, "magnetic_order": "none"}, "notes_on_the_results": {"notes": ["The parameters are for atoms at rest. Velocities are for the γ ray of 77.3 keV. The splitting has the sign of eQVzz, for the ground level's tabulated quadrupole moment Q of +547 mb (Stone, IAEA, INDC(NDS)-0833, 2021). A site's number counts its element's sites in the structure's order.", "At Au1 the isomer shift comes out as +4.25 mm/s.", "At Au2 the isomer shift comes out as +4.96 mm/s.", "At Au3 the isomer shift comes out as +4.20 mm/s.", "By Löwdin's projections in the DFT code, Au1's d orbitals hold 9.60 electrons, and dxy + dx²−y² − (dxz + dyz)/2 − dz² is +0.03, with z along the axis of Vzz; Au2's d orbitals hold 9.52 electrons, and dxy + dx²−y² − (dxz + dyz)/2 − dz² is +0.04, with z along the axis of Vzz; Au3's d orbitals hold 9.58 electrons, and dxy + dx²−y² − (dxz + dyz)/2 − dz² is +0.02, with z along the axis of Vzz. These counts move charge from anions to cations, so they compare only between sites with like neighbours, and to about 0.03 electron. A positive imbalance makes Vzz more positive, but uneven p orbitals, which aren't counted, often outweigh it.", "The isomer shift is against a source in Pt, from the density at the nucleus by a straight line that is fitted to the measured shifts of 12 sites. It misses those by nearly a fifth of their range, so the shift isn't given as a value."]}, "run_times": {"this_property": ["r²SCAN single point with electric field gradients (6 atoms, 3,610 k-points): 69 s on 4 vCPUs (Intel Xeon).", "r²SCAN single point with electric field gradients on a coarser k-mesh as a check (6 atoms, 1,620 k-points): 2.5 min on 4 vCPUs (Intel Xeon).", "r²SCAN single point (6 atoms, 784 k-points): 25 s on 4 vCPUs (AMD EPYC).", "Together these used 16 vCPU-minutes."]}}